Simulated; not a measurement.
{"formula": "BiRhS", "space_group": "P2_13", "property": "elastic stiffness", "method": {"name": "r²SCAN, from the stresses under strains of about 1% with the atoms relaxed, at 0 K", "program": "dft", "known_error": "In our tests of r²SCAN on semiconductors and insulators without moments, the bulk modulus was typically 6% from the measured one (167 crystals), and the shear modulus 4%, mostly too high (57)."}, "notes": ["The constants are the independent ones, in Voigt's notation.", "The first three moduli are a polycrystal's, as Hill's means of Reuss's and Voigt's bounds, and they give the sound speeds and the Debye temperature. The hydrostatic bulk modulus is a single crystal's, in the limit of zero pressure. The minimum conductivity is Cahill's estimate of what vibrations alone would carry in the same solid fully disordered, at high temperature, and isn't the crystal's.", "An elastically stable crystal can still have unstable vibrations.", "The values leave out spin–orbit coupling.", "The remaining notes are on the crystal's structure and ground state.", "The ground state's two gaps alone don't show whether spin–orbit coupling has inverted the bands.", "Without spin–orbit coupling, the gap in r²SCAN of a compound of Pb, Bi or Po can be far wider than the real one, as it is in PbTe and Bi₂Te₃.", "With spin–orbit coupling a gap in r²SCAN is usually too narrow, unless the bands are inverted, so it needn't be nearer the real one than the gap without."], "values": {"bulk_modulus_GPa": 119, "shear_modulus_GPa": 67.4, "young_modulus_GPa": 170, "poisson_ratio": 0.26, "elastically_stable": true, "elastic_constants_GPa": {"C11": 232, "C12": 63.0, "C44": 57.8}, "density_g_per_cm3": 9.67, "hydrostatic_bulk_modulus_GPa": 119, "bulk_modulus_bounds_GPa": [119, 119], "shear_modulus_bounds_GPa": [66.2, 68.5], "universal_anisotropy_index": 0.17, "bulk_over_shear_modulus": 1.77, "young_moduli_along_x_y_z_GPa": [205, 205, 205], "linear_compressibilities_along_x_y_z_per_TPa": [2.79, 2.79, 2.79], "longitudinal_sound_speed_km_per_s": 4.65, "transverse_sound_speed_km_per_s": 2.64, "mean_sound_speed_km_per_s": 2.94, "debye_temperature_K": 324, "minimum_lattice_thermal_conductivity_W_per_m_K": 0.76}, "measured": ["Measured: density 9.88 g/cm³ (pyrite-type derivative, 298 K, X-ray density)."], "structure": {"cell": {"a": 6.183}, "sites": [["Bi", "4a", 0.3722, 0.3722, 0.3722], ["Rh", "4a", 0.0205, 0.0205, 0.0205], ["S", "4a", 0.6185, 0.6185, 0.6185]], "relaxed_in": "r²SCAN", "starting_structure": "a calculated one from the Materials Project"}, "ground_state": {"method": "r²SCAN", "program": "dft", "energy_above_hull_meV_per_atom": 0, "magnetic_order": "none"}, "run_times": {"this_property": ["r²SCAN relaxation in a fixed cell for the elastic constants, 2 runs (12 atoms, 250 k-points, 5 steps): 66 s to 2.0 min each on 16 vCPUs (AMD EPYC)."]}}